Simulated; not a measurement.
{"series": "Guests making the same hops into vacancies of amorphous Ru₃₇Ta₃₇N₂₆, in which only the guest changes", "guest": "Pt", "host": "amorphous Ru₃₇Ta₃₇N₂₆", "what": "One Pt atom on a site of Ru or Ta, hopping into a vacancy of that site's element beside it. A real glass needn't diffuse by vacancies, which can close up, above all when it's warm.", "method": "Plane-wave PAW DFT in our DFT code, in neutral cells at the host's own lattice, with a Gaussian smearing of 0.1 eV and no vibrational terms. r²SCAN relaxed the atoms to about 0.025 eV/Å, and ran climbing-image elastic bands to 0.06, at the one k-point (¼, ¼, ¼) and without the program's default test that a top has only one unstable direction. Its energies are single points with a search for lower electronic states, on a shifted 2×2×2 mesh, with a smooth cutoff centred on 570 eV, and are extrapolated to no smearing. PBEsol and RPBE have the same structures, scaled to the host's volume in that functional, with no relaxation or search of their own, so a very low barrier can come out negative. They start from r²SCAN's state, or for a foreign guest from V to Ni afresh, with a moment on it.", "search": "The learned potential PET-MAD-S 1.6 tried 24 random vacancies, each with up to three of its nearest like atoms. 21 stayed open at both ends of a hop with a barrier, and each took its easiest such hop. r²SCAN ran 12 of them for the host's own atom, and these are among those that it confirmed. So they aren't a fair sample of all its sites, and probably favour that atom over a guest. A guest starts from that atom's band. The potential also relaxed three bowed paths for it, and r²SCAN ran the lowest that went another way, if that was about as low. Other neighbours' hops, and the vacancy's way back round the guest, weren't tried.", "definitions": "The substitution energy is that of exchanging a host atom for the guest, with both elements as reservoirs. It and the binding count from any lower state to which the host relaxed once its atom was put back (host_settled_by_eV). A vacancy's formation energy is against its own element too. The binding is positive where the guest makes the vacancy cheaper to form. The barrier is the path's top over its start. The activation over the host's own atom is the guest's barrier, less that atom's on the same hop and less the binding. An element's reference is its crystal, relaxed in each functional: face-centred cubic Pt; hexagonal close-packed Ru; body-centred cubic Ta. A rate is (kT/h) exp(−barrier/kT), with that prefactor assumed, for a guest that is already at the start. It ignores the hop back, and so is no rate of diffusion. Neighbours lie within 0.45 Å of the sum of the two covalent radii. Charges and volumes are Bader's, and are null where the program warned of unstable basins at or beside the guest, and for Be, whose charges proved erratic. Moments are Hirshfeld's, and in a host that is otherwise no magnet a small one on the cell alone may be an artefact. atoms_near lists those within 3.6 Å of the guest, by their x, y and z from it in Å. band is at the one k-point, and gives each image's distance of the guest from its start in Å, and its energy in eV. Of the other bands, an unfinished one was usually stopped as too high, so its top is no saddle, and one to no well ends under 0.05 eV below its top. band's_warnings are the program's own codes. estimated_change_at_a_relaxed_volume_eV comes from the pressures and the bulk modulus, and isn't included in any value.", "lab_check": "This sort of host hasn't been checked. In metallic glasses, changes between guests in the main method's mean activation over the host's own atom missed those in measured activation energies of diffusion by 105% of their size.", "known_errors": "Sites differ, and one guest's barriers in one host scatter by a median 60% of their mean. A missed path leaves a barrier too high. Twice as many bowed paths from another seed moved 48 barriers by a mean of 0.000 eV (0.0% of their mean size). Going from the one k-point to the mesh moved 1309 barriers of voids and vacancies by a mean of 0.05 eV (5% of their mean size), and a 3×3×3 mesh then moved 16 voids' barriers by a mean of 0.02 eV (1% of their mean size). VASP's r²SCAN, on the same structures, differed from 23 barriers by a mean of 0.005 eV (0.5% of their mean size). The test of a top's order left 13 voids' barriers unchanged, 12 of them in metallic glasses. Three more, in trial cells of nitrides, gave no comparison, as the repeat found a lower start. No larger cell was tried.", "the_host": {"cells": "3 periodic cells with no surface, chosen from four or five for a low energy and no strong Bragg peak, though so small a cell can be partly ordered or demixed. Learned potentials quenched them from the melt (NEP89, under 1 GPa, at about 40 and 100 K/ps), with springs to keep hot anions from pairing. The learned PET-MAD-S 1.6 annealed each briefly and kept whichever of 540 or more local disturbances, swaps of unlike atoms among them, lowered it, and r²SCAN relaxed it to about zero stress. Such a glass can still settle further, and a deposited film can be more porous, less pure or crystalline.", "atoms_in_a_cell": {"N": 28, "Ru": 40, "Ta": 40}, "in_r²SCAN_without_spin": {"density_g_cm3": 13.24, "one_cell's_rough_bulk_modulus_GPa": 230, "states_at_the_Fermi_level_per_eV_and_atom": 0.48, "mean_Bader_charges_e": {"N": -1.59, "Ru": -0.57, "Ta": 1.68}}}, "over_the_hops": {"on_Ru_sites": {"substitution_energy_eV": {"count": 2, "mean": {"r²SCAN": -0.39, "PBEsol": -0.41, "RPBE": -0.36}, "r²SCAN's_range": [-0.49, -0.29], "r²SCAN's_standard_error": 0.1, "methods'_agreement_beyond_0.05_eV": {"on_each_member's_sign": {"agree": 2, "disagree": 0}, "on_each_pair's_order": {"agree": 1, "disagree": 0}}}, "binding_to_the_vacancy_eV": {"count": 1, "mean": {"r²SCAN": 0.1, "PBEsol": 0.11, "RPBE": 0.1}, "methods'_agreement_beyond_0.05_eV": {"on_each_member's_sign": {"agree": 1, "disagree": 0}}}, "barrier_eV": {"count": 2, "mean": {"r²SCAN": 1.09, "PBEsol": 1.09, "RPBE": 1.0}, "r²SCAN's_range": [0.48, 1.7], "r²SCAN's_standard_error": 0.61, "methods'_agreement_beyond_0.05_eV": {"on_each_member's_sign": {"agree": 2, "disagree": 0}, "on_each_pair's_order": {"agree": 1, "disagree": 0}}}, "activation_over_the_host's_own_atom_eV": {"count": 1, "mean": {"r²SCAN": -0.49, "PBEsol": -0.53, "RPBE": -0.51}, "methods'_agreement_beyond_0.05_eV": {"on_each_member's_sign": {"agree": 1, "disagree": 0}}}}, "on_Ta_sites": {"substitution_energy_eV": {"count": 2, "mean": {"r²SCAN": 1.87, "PBEsol": 1.95, "RPBE": 1.76}, "r²SCAN's_range": [0.91, 2.83], "r²SCAN's_standard_error": 0.96, "methods'_agreement_beyond_0.05_eV": {"on_each_member's_sign": {"agree": 2, "disagree": 0}, "on_each_pair's_order": {"agree": 1, "disagree": 0}}}, "binding_to_the_vacancy_eV": {"count": 2, "mean": {"PBEsol": -0.08, "RPBE": -0.19}, "r²SCAN's_range": [-0.61], "r²SCAN's_standard_error": 0.34, "methods'_agreement_beyond_0.05_eV": {"on_each_member's_sign": {"agree": 2, "disagree": 0}, "on_each_pair's_order": {"agree": 1, "disagree": 0}}}, "barrier_eV": {"count": 2, "mean": {"RPBE": 0.67}, "r²SCAN's_range": [1.01], "r²SCAN's_standard_error": 0.23, "methods'_agreement_beyond_0.05_eV": {"on_each_member's_sign": {"agree": 2, "disagree": 0}, "on_each_pair's_order": {"agree": 1, "disagree": 0}}}, "activation_over_the_host's_own_atom_eV": {"count": 2, "mean": {"r²SCAN": -0.46, "PBEsol": -0.69, "RPBE": -0.64}, "r²SCAN's_range": [-1.06, 0.14], "r²SCAN's_standard_error": 0.6, "methods'_agreement_beyond_0.05_eV": {"on_each_member's_sign": {"agree": 1, "disagree": 1}, "on_each_pair's_order": {"agree": 1, "disagree": 0}}}}}, "hops": [{"hop": 1, "cell": 1, "between_sites_of": "Ru", "no_binding": "Beside the vacancy the guest led to an arrangement that is lower for the host's own atom too, and that gain would count as binding.", "barrier_eV": {"r²SCAN": 0.48, "PBEsol": 0.55, "RPBE": 0.43}, "end_over_start_eV": {"r²SCAN": -0.18, "PBEsol": -0.31, "RPBE": -0.25}, "substitution_energy_eV": {"r²SCAN": -0.49, "PBEsol": -0.51, "RPBE": -0.45}, "barrier_of_the_host's_own_atom_eV": {"r²SCAN": 0.83, "PBEsol": 0.74, "RPBE": 0.73}, "vacancy's_formation_energy_with_no_guest_eV": {"PBEsol": 1.61, "RPBE": 1.44}, "log10_of_the_hop's_rate_per_s": {"100 °C": {"r²SCAN": 6.4, "PBEsol": 5.5, "RPBE": 7.1, "spread": 1.6}, "400 °C": {"r²SCAN": 9.6, "PBEsol": 9.0, "RPBE": 9.9, "spread": 0.9}}, "in_r²SCAN": {"with_no_vacancy": {"distance_from_the_site_Å": 0.1, "neighbours": {"Ru": {"count": 7, "shortest_Å": 2.57, "mean_Å": 2.75}, "Ta": {"count": 5, "shortest_Å": 2.73, "mean_Å": 2.88}}, "charge_e": -1.08, "volume_Å³": 18.2, "moment_μB": 0.0}, "at_the_start": {"neighbours": {"Ru": {"count": 6, "shortest_Å": 2.59, "mean_Å": 2.77}, "Ta": {"count": 5, "shortest_Å": 2.6, "mean_Å": 2.86}}, "charge_e": -1.12, "volume_Å³": 19.5, "moment_μB": 0.0, "atoms_near": "Ru -1.68 0.73 -1.83; Ta 2.51 0.68 -0.18; Ru 0.29 -1.50 2.16; Ru 1.29 0.99 2.11; Ta -2.23 -1.35 0.81; Ta -0.85 2.59 0.33; Ta 0.79 -0.36 -2.62; Ru -1.47 0.54 2.36; Ru 0.79 2.15 -1.77; Ru -0.27 -2.96 -0.11; Ta -1.66 -1.88 -2.38; Ru -3.08 1.55 0.51; N 2.24 2.76 -0.36"}, "at_the_top": {"neighbours": {"Ru": {"count": 5, "shortest_Å": 2.64, "mean_Å": 2.84}, "Ta": {"count": 5, "shortest_Å": 2.65, "mean_Å": 2.91}}, "charge_e": -1.02, "volume_Å³": 20.8, "moment_μB": 0.0, "atoms_near": "Ru -0.76 -2.52 -0.01; Ta 1.95 1.78 0.16; Ta 0.43 0.72 -2.52; Ru -0.56 -0.95 2.51; Ta -2.56 -0.52 0.88; Ru -1.83 1.49 -1.43; Ru 0.62 1.59 2.25; Ta -1.99 -1.09 -2.21; Ru 2.75 -0.59 -1.57; Ta 1.02 -2.30 -2.16; Ru -1.94 1.34 2.60; Ta -1.11 3.32 0.46"}, "moving_most_across_the_top": "the guest", "at_the_end": {"neighbours": {"Ru": {"count": 5, "shortest_Å": 2.62, "mean_Å": 2.78}, "Ta": {"count": 5, "shortest_Å": 2.62, "mean_Å": 2.83}}, "charge_e": -1.26, "volume_Å³": 20.8, "moment_μB": 0.0}, "jump_Å": 2.4, "neighbours_left_behind": 7, "other_atoms_that_moved_over_1_Å": [], "band": [[0.0, 0.0], [0.1, 0.06], [0.4, 0.39], [0.9, 0.53], [1.5, 0.51], [1.9, 0.26], [2.3, -0.08], [2.4, -0.01], [2.4, -0.18]], "moved_with_spin": false, "rise_in_the_cell's_pressure_from_start_to_top_GPa": 0.75, "estimated_change_at_a_relaxed_volume_eV": {"barrier": 0.03}}}, {"hop": 2, "cell": 1, "between_sites_of": "Ta", "barrier_eV": {"r²SCAN": 1.01, "PBEsol": 0.81, "RPBE": 0.95}, "end_over_start_eV": {"r²SCAN": 0.5, "PBEsol": 0.28, "RPBE": 0.43}, "substitution_energy_eV": {"r²SCAN": 0.91, "PBEsol": 1.1, "RPBE": 0.89}, "binding_to_the_vacancy_eV": {"r²SCAN": -0.61, "PBEsol": -0.53, "RPBE": -0.44}, "activation_over_the_host's_own_atom_eV": {"r²SCAN": 0.14, "PBEsol": -0.1, "RPBE": -0.18}, "barrier_of_the_host's_own_atom_eV": {"r²SCAN": 1.47, "PBEsol": 1.43, "RPBE": 1.57}, "vacancy's_formation_energy_with_no_guest_eV": {"r²SCAN": 2.0, "PBEsol": 2.26, "RPBE": 1.8}, "log10_of_the_hop's_rate_per_s": {"100 °C": {"r²SCAN": -0.7, "PBEsol": 1.9, "RPBE": 0.0, "spread": 2.6}, "400 °C": {"r²SCAN": 5.6, "PBEsol": 7.1, "RPBE": 6.0, "spread": 1.5}}, "in_r²SCAN": {"with_no_vacancy": {"distance_from_the_site_Å": 0.9, "neighbours": {"N": {"count": 1, "shortest_Å": 2.38, "mean_Å": 2.38}, "Ru": {"count": 4, "shortest_Å": 2.57, "mean_Å": 2.72}, "Ta": {"count": 5, "shortest_Å": 2.55, "mean_Å": 2.81}}, "charge_e": -0.94, "volume_Å³": 18.6, "moment_μB": 0.0}, "at_the_start": {"neighbours": {"N": {"count": 1, "shortest_Å": 2.4, "mean_Å": 2.4}, "Ru": {"count": 5, "shortest_Å": 2.61, "mean_Å": 2.78}, "Ta": {"count": 6, "shortest_Å": 2.67, "mean_Å": 2.95}}, "charge_e": -0.76, "volume_Å³": 18.3, "moment_μB": 0.0}, "at_the_top": {"neighbours": {"N": {"count": 1, "shortest_Å": 2.15, "mean_Å": 2.15}, "Ru": {"count": 5, "shortest_Å": 2.59, "mean_Å": 2.92}, "Ta": {"count": 4, "shortest_Å": 2.76, "mean_Å": 2.96}}, "charge_e": -0.44, "volume_Å³": 19.7, "moment_μB": 0.0, "atoms_near": "N -0.96 1.49 1.21; N -0.40 -1.64 1.88; Ru 0.93 2.33 -0.63; Ru 2.70 -0.44 -0.10; Ta 1.14 -2.36 0.86; Ru 1.00 -1.79 -1.86; Ta -1.96 -2.05 0.69; Ta -2.79 0.73 0.55; N -2.72 -0.83 -0.89; Ru 0.74 2.35 2.08; Ta -1.54 -1.55 -2.37; Ru 2.08 0.79 -2.39; Ru -0.13 0.24 -3.52"}, "moving_most_across_the_top": "the guest", "at_the_end": {"neighbours": {"N": {"count": 1, "shortest_Å": 2.47, "mean_Å": 2.47}, "Ru": {"count": 5, "shortest_Å": 2.56, "mean_Å": 2.76}, "Ta": {"count": 4, "shortest_Å": 2.74, "mean_Å": 2.95}}, "charge_e": -0.56, "volume_Å³": 18.9, "moment_μB": 0.0}, "jump_Å": 3.38, "neighbours_left_behind": 9, "other_atoms_that_moved_over_1_Å": [], "band": [[0.0, 0.0], [0.3, 0.31], [1.0, 0.93], [1.6, 0.97], [2.0, 0.76], [2.2, 0.73], [2.7, 1.02], [3.1, 0.79], [3.3, 0.81], [3.3, 0.73], [3.4, 0.62]], "moved_with_spin": false, "rise_in_the_cell's_pressure_from_start_to_top_GPa": -0.08, "estimated_change_at_a_relaxed_volume_eV": {"barrier": -0.01}}}, {"hop": 3, "cell": 2, "between_sites_of": "Ta", "barrier_eV": {"PBEsol": 0.75, "RPBE": 0.39}, "end_over_start_eV": {"PBEsol": -0.02, "RPBE": -0.47}, "substitution_energy_eV": {"r²SCAN": 2.83, "PBEsol": 2.8, "RPBE": 2.63}, "binding_to_the_vacancy_eV": {"PBEsol": 0.36, "RPBE": 0.05}, "activation_over_the_host's_own_atom_eV": {"r²SCAN": -1.06, "PBEsol": -1.29, "RPBE": -1.09}, "barrier_of_the_host's_own_atom_eV": {"r²SCAN": 1.54, "PBEsol": 1.68, "RPBE": 1.43}, "vacancy's_formation_energy_with_no_guest_eV": {"r²SCAN": 2.91, "PBEsol": 3.19, "RPBE": 2.65}, "log10_of_the_hop's_rate_per_s": {"100 °C": {"r²SCAN": 5.4, "PBEsol": 2.8, "RPBE": 7.6, "spread": 4.8}, "400 °C": {"r²SCAN": 9.0, "PBEsol": 7.5, "RPBE": 10.2, "spread": 2.7}}, "in_r²SCAN": {"with_no_vacancy": {"distance_from_the_site_Å": 0.4, "neighbours": {"N": {"count": 3, "shortest_Å": 2.09, "mean_Å": 2.13}, "Ru": {"count": 3, "shortest_Å": 2.75, "mean_Å": 2.93}, "Ta": {"count": 6, "shortest_Å": 2.97, "mean_Å": 3.07}}, "charge_e": -0.01, "volume_Å³": 19.8, "moment_μB": 0.0}, "at_the_start": {"neighbours": {"N": {"count": 3, "shortest_Å": 2.06, "mean_Å": 2.14}, "Ru": {"count": 3, "shortest_Å": 2.69, "mean_Å": 2.85}, "Ta": {"count": 4, "shortest_Å": 2.99, "mean_Å": 3.07}}, "charge_e": 0.09, "volume_Å³": 20.0, "moment_μB": 0.0, "atoms_near": "N -0.46 -1.94 -0.52; N 2.11 -0.39 0.32; N 0.75 1.97 0.62; Ru -2.05 0.54 -1.66; Ru 0.25 0.08 -2.78; Ta 2.51 0.64 -1.50; Ta -2.35 -1.87 0.30; Ta -2.73 1.05 0.82; Ru -1.11 2.83 -0.32; Ta 2.54 1.33 1.49; N -2.47 -0.72 2.02; Ru -1.60 -1.91 -2.35; Ta -0.04 2.69 2.33; Ta 0.22 -3.53 0.47"}, "at_the_top": {"neighbours": {"N": {"count": 2, "shortest_Å": 2.04, "mean_Å": 2.11}, "Ru": {"count": 4, "shortest_Å": 2.52, "mean_Å": 2.83}, "Ta": {"count": 4, "shortest_Å": 2.77, "mean_Å": 3.05}}, "charge_e": -0.16, "volume_Å³": 19.7, "moment_μB": 0.0, "atoms_near": "N -0.60 -1.11 1.60; N 1.89 0.41 1.02; Ru 0.04 1.08 -2.28; Ta 2.20 1.48 -0.78; Ru -1.84 -1.11 -1.83; Ru -2.30 1.25 -1.10; Ta -2.45 -1.16 0.94; Ru -0.91 3.00 0.10; Ta 0.04 -2.88 1.30; N 0.67 2.86 1.39; Ru 2.33 -0.40 -2.41; Ta 3.11 -1.15 0.86; N 1.73 -3.01 0.18"}, "moving_most_across_the_top": "the guest", "at_the_end": {"neighbours": {"N": {"count": 1, "shortest_Å": 2.12, "mean_Å": 2.12}, "Ru": {"count": 7, "shortest_Å": 2.59, "mean_Å": 2.82}, "Ta": {"count": 3, "shortest_Å": 2.75, "mean_Å": 3.05}}, "charge_e": -0.32, "volume_Å³": 18.3, "moment_μB": 0.0}, "jump_Å": 2.81, "neighbours_left_behind": 7, "other_atoms_that_moved_over_1_Å": [], "band": [[0.0, 0.0], [0.2, 0.24], [0.2, 0.52], [1.1, 0.52], [1.7, 0.26], [2.1, -0.06], [2.4, -0.37], [2.4, -0.44], [2.8, -0.32]], "band's_warnings": ["neb_end_point"], "moved_with_spin": false, "rise_in_the_cell's_pressure_from_start_to_top_GPa": 1.04, "estimated_change_at_a_relaxed_volume_eV": {"barrier": 0.07}}}, {"hop": 4, "cell": 3, "between_sites_of": "Ru", "barrier_eV": {"r²SCAN": 1.7, "PBEsol": 1.63, "RPBE": 1.58}, "end_over_start_eV": {"r²SCAN": 1.62, "PBEsol": 1.55, "RPBE": 1.49}, "substitution_energy_eV": {"r²SCAN": -0.29, "PBEsol": -0.31, "RPBE": -0.28}, "binding_to_the_vacancy_eV": {"r²SCAN": 0.1, "PBEsol": 0.11, "RPBE": 0.1}, "activation_over_the_host's_own_atom_eV": {"r²SCAN": -0.49, "PBEsol": -0.53, "RPBE": -0.51}, "barrier_of_the_host's_own_atom_eV": {"r²SCAN": 2.09, "PBEsol": 2.05, "RPBE": 1.98}, "vacancy's_formation_energy_with_no_guest_eV": {"r²SCAN": 0.49, "PBEsol": 0.74, "RPBE": 0.46}, "log10_of_the_hop's_rate_per_s": {"100 °C": {"r²SCAN": -10.0, "PBEsol": -9.1, "RPBE": -8.4, "spread": 1.6}, "400 °C": {"r²SCAN": 0.4, "PBEsol": 1.0, "RPBE": 1.3, "spread": 0.9}}, "in_r²SCAN": {"with_no_vacancy": {"distance_from_the_site_Å": 0.0, "neighbours": {"N": {"count": 1, "shortest_Å": 2.12, "mean_Å": 2.12}, "Ru": {"count": 5, "shortest_Å": 2.78, "mean_Å": 2.93}, "Ta": {"count": 7, "shortest_Å": 2.61, "mean_Å": 3.01}}, "charge_e": -0.86, "volume_Å³": 19.4, "moment_μB": 0.0}, "at_the_start": {"neighbours": {"N": {"count": 1, "shortest_Å": 2.08, "mean_Å": 2.08}, "Ru": {"count": 4, "shortest_Å": 2.74, "mean_Å": 2.85}, "Ta": {"count": 6, "shortest_Å": 2.57, "mean_Å": 2.93}}, "charge_e": -0.83, "volume_Å³": 20.0, "moment_μB": 0.0, "atoms_near": "N 0.55 -1.93 -0.56; Ta -1.78 0.12 1.85; Ru -1.13 2.41 0.66; Ta 1.35 2.37 -0.46; Ta -0.99 1.48 -2.12; Ru -0.81 -1.57 -2.14; N 1.12 1.21 -2.33; Ta 0.91 -1.08 2.53; Ru 0.75 1.52 2.38; Ru -2.87 0.38 -0.67; Ta -1.25 -2.84 0.13; N -0.07 -2.87 1.92; Ta 1.91 -1.96 -2.11; N 2.76 -1.58 1.63"}, "at_the_top": {"neighbours": {"N": {"count": 2, "shortest_Å": 2.21, "mean_Å": 2.24}, "Ru": {"count": 1, "shortest_Å": 2.75, "mean_Å": 2.75}, "Ta": {"count": 8, "shortest_Å": 2.67, "mean_Å": 2.99}}, "charge_e": -0.78, "volume_Å³": 21.0, "moment_μB": 0.0}, "moving_most_across_the_top": "the guest", "at_the_end": {"neighbours": {"N": {"count": 2, "shortest_Å": 2.05, "mean_Å": 2.06}, "Ru": {"count": 1, "shortest_Å": 2.74, "mean_Å": 2.74}, "Ta": {"count": 7, "shortest_Å": 2.75, "mean_Å": 2.85}}, "charge_e": -0.71, "volume_Å³": 20.4, "moment_μB": 0.0}, "jump_Å": 3.25, "neighbours_left_behind": 10, "other_atoms_that_moved_over_1_Å": [], "band": [[0.0, 0.0], [0.2, 0.16], [0.7, 0.79], [1.4, 1.54], [1.8, 1.51], [2.1, 1.62], [2.6, 1.77], [2.8, 1.75], [3.2, 1.65]], "moved_with_spin": false, "rise_in_the_cell's_pressure_from_start_to_top_GPa": 0.58, "estimated_change_at_a_relaxed_volume_eV": {"barrier": 0.01}}}], "run_times": ["r²SCAN relaxations and elastic bands in our DFT code, for a hop into a vacancy, 4 runs (107 atoms): 36 to 71 s each on one H200.", "searches for lower electronic states, and single points in r²SCAN, PBEsol and RPBE, in our DFT code, 7 runs (107 to 108 atoms): 1,904 to 11,851 s each on 16 vCPUs (AMD EPYC, Intel Xeon).", "a search for paths on the learned potential PET-MAD-S 1.6, 4 runs (107 atoms): 600 to 742 s each on 4 vCPUs (AMD EPYC).", "r²SCAN relaxations and elastic bands in our DFT code, for a hop into a vacancy, 4 runs (107 atoms): 42 to 99 s each on one H100.", "searches for lower electronic states, and single points in r²SCAN, PBEsol and RPBE, in our DFT code, 8 runs (107 to 108 atoms): 56 to 174 s each on one H100.", "r²SCAN relaxations in our DFT code, of a guest on the host's site, 4 runs (108 atoms): 172 to 1,135 s each on 8 vCPUs (AMD EPYC, Intel Xeon).", "r²SCAN relaxation of an element's crystal in our DFT code, 3 runs (1 to 2 atoms): 10 to 26 s each on 8 vCPUs (AMD EPYC).", "PBEsol relaxation of an element's crystal in our DFT code, 3 runs (1 to 2 atoms): 7 to 16 s each on 8 vCPUs (AMD EPYC, Intel Xeon).", "RPBE relaxation of an element's crystal in our DFT code, 3 runs (1 to 2 atoms): 7 to 23 s each on 8 vCPUs (AMD EPYC)."]}